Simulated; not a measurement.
{"formula": "Al4Sb3As", "space_group": "P-43m", "property": "core-level binding energy in X-ray photoemission", "of": {"line": "Sb 3d5/2"}, "method": {"name": "HSE06 without the valence electrons' spin–orbit coupling, with a core electron taken out of one atom in a supercell of 32 atoms, and the valence electrons relaxed (ΔSCF)", "program": "dft", "known_error": "In our tests without moments, this calculation in HSE06 put 15 measured lines of elements past Ti too low by 0.4 to 2.8 eV, so only differences between one element's crystals should be set against measurements."}, "notes": ["The hole leaves the supercell charged. The DFT code adds 0.22 eV for its periodic images, with the electrons' permittivity of 9.8 that it gives in r²SCAN.", "Counted from the valence band's top, an energy tells as much of that top as of the atom's charge, and a spectrum that is counted from the Fermi level would lie higher.", "If the valence band's top is mainly of the p states of Sb, spin–orbit coupling would raise it, and the energy with it, by tenths of an eV.", "The energies are the calculation's own, with no measured line to set their scale. In the supercell, the DFT code's search for a lower state of the electrons was off. Satellites, vibrations and surfaces are left out.", "The remaining notes are on the crystal's structure and ground state.", "Without spin–orbit coupling, a narrow gap in r²SCAN+rVV10 of a compound of Sb, Te, Hg or Tl can be too wide as well as too narrow.", "With spin–orbit coupling a gap in r²SCAN+rVV10 is usually too narrow, so it needn't be nearer the real one than the gap without."], "values": {"binding_energy_from_the_valence_band_top_eV": 524.48, "counted_from": "the valence band's top"}, "structure": {"cell": {"a": 6.035}, "sites": [["Al", "4e", 0.2402, 0.2402, 0.2402], ["Sb", "3c", 0, 0.5, 0.5], ["As", "1a", 0, 0, 0]], "relaxed_in": "r²SCAN+rVV10", "starting_structure": "an ordered model of a disordered alloy, made by putting other elements into a structure from the Materials Project or the Crystallography Open Database and relaxing it with the learned potential PET-OMat"}, "ground_state": {"method": "r²SCAN+rVV10", "program": "dft", "energy_above_hull_meV_per_atom": 25, "magnetic_order": "none"}, "notes_on_the_results": {"notes": ["The same calculation in plain r²SCAN gives 527.23 eV. Part of that difference is the core's own, and alike in all of the element's crystals."]}, "run_times": {"this_property": ["HSE06 single point (8 atoms, 32 k-points): 11 s on 16 vCPUs (AMD EPYC).", "r²SCAN DFPT permittivity and Born charges with their ground state (8 atoms, 128 k-points, 432-point k-mesh for the density and further k-points of its own for the field's response): 31 s on 16 vCPUs (AMD EPYC).", "pydefect, image-charge correction: 2 s on 4 vCPUs (AMD EPYC).", "HSE06 ΔSCF core-level binding energy from a ground state and a spin-polarised core-hole run (32 atoms, 2×2×2 k-mesh): 9.4 min on 16 vCPUs (AMD EPYC).", "r²SCAN+rVV10 single point (8 atoms, 32 k-points): 6 s on 4 vCPUs (AMD EPYC).", "r²SCAN single point (8 atoms, 32 k-points): 5 s on 4 vCPUs (AMD EPYC).", "r²SCAN ΔSCF core-level binding energy from a ground state and a spin-polarised core-hole run (32 atoms, 2×2×2 k-mesh): 21 s on 16 vCPUs (AMD EPYC).", "Together these used 2.8 vCPU-hours."]}}